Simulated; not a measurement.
{"material": "Sc₅Si₃ on 4H-SiC(000-1)", "family": "contacts to silicon carbide", "design": {"semiconductor": "4H-SiC", "face": "(000-1)", "contact": "Sc5Si3"}, "name": "Sc₅Si₃ on 4H-SiC(000-1)", "semiconductor": "4H-SiC", "semiconductor_face": "(000-1)", "contact": "Sc5Si3", "contact_structure": "Mn₅Si₃ type", "contact_space_group": "P6_3/mcm", "spin": "none, so any magnetic order is left out", "terminating_element": null, "segregated_element": null, "method": "Periodic cells of alternating semiconductor and contact, each with two interfaces and its own orientation of the contact, which takes the strain. The learned potential PET-MAD chose each cell's endings and arrangement. Our DFT code then relaxed all but the semiconductor's middle in r²SCAN (PAW, 480 eV). A barrier joins r²SCAN's Fermi level to the bulk's HSE06 band edges through the electrostatic potential in that middle, with spin–orbit coupling in the valence edge. It is the named face's, and the interface energy is the mean of that face's and the opposite one's. The interface energy is against the bulk semiconductor and the strained contact, whose strain energy is the learned potential's, at the chemical potentials given, which are in the middle of any range that is left free, and against the pure element for any added atoms. That with no reservoir has each cell at the potentials that favour it least, of those that the two crystals allow. A relaxation has settled once its forces are under 0.12 eV/Å and the next step promises under 0.03 eV, or once they are under 0.35 eV/Å and two steps have gained under 0.03 eV.", "check_against_measurements": {"summary": "This method failed its comparison with measurements on such contacts. Against 8 published barriers of cleanly laid or reacted contacts on bare 6H-SiC, it was 0.39 eV off (root mean square), and 0.18 eV too high on average. Seven more, on oxygen-covered 3C-SiC, were 0.71 eV too low. Over all 15, the difference between two contacts was 0.51 eV off, which is worse than the 0.41 eV of predicting none, and had the right sign in only 12 of 23 pairs that differ by 0.2 eV or more. Most compounds, and interface energies, are unchecked. The calculated gaps are 0.11 to 0.14 eV under the measured ones in Hara's thesis (Kyoto University). So these values are this method's, and aren't known to be a real contact's.", "properties": {}}, "notes": ["with one cell, the barrier is that of the arrangement found, and another search could give a different one", "on this polar face the barrier is rough, as the potential's slope in the semiconductor's middle is followed in a straight line to the face", "every interface is clean and at 0 K; the search lets the outer 3 to 4 Å of each crystal mix, which for a reactive metal can take up most or all of the contact, as that may be only 11 Å thick", "the search is short and can miss the lowest arrangement, and the barriers have no image lowering or band bending", "the k-mesh is shifted to leave out the zone's centre, so states at a band's very edge aren't sampled; a negative barrier means that the Fermi level lies in the band, and its size is rough", "VASP supplied the band edges' small steps from the k-mesh to the true extrema, and the spin–orbit shift", "the search could add or remove outer atoms, so the element that meets the contact needn't be the one that usually ends this face"], "electron_barrier_eV": 1.17, "hole_barrier_eV": 1.96, "hse06_band_gap_eV": 3.14, "interface_energy_J_per_m2": 1.34, "interface_energy_with_no_reservoir_J_per_m2": 1.38, "values_are": "means over the cells", "cells_without_a_result": 0, "barrier_standard_error_eV": 0.27, "barrier_standard_error_is": "from the 0.27 eV by which such a contact's cells usually scatter", "chemical_potentials_against_the_elements_eV": {"Si": -0.36, "C": -0.36, "Sc": -1.12}, "cells": [{"contact_face": "(0001)", "contact_strains_percent": [3.2, 3.2], "area_angstrom2": 57.4, "formula": "C63Sc22Si77", "electron_barrier_eV": 1.17, "hole_barrier_eV": 1.96, "interface_energy_J_per_m2": 1.34, "rough_electron_barrier_at_the_opposite_face_eV": 1.38, "k_mesh": [4, 4, 1], "largest_force_eV_per_angstrom": 0.063, "relaxation_settled": true, "thickest_mixed_layer_angstrom": 0.0, "contact_atoms": 36, "contact_atoms_over_3.6_angstrom_from_the_semiconductors": 23, "structure_from_the_learned_potential": {"lattice_angstrom": [[6.152, 5.327, 0.0], [-7.689, 2.664, 0.0], [1.565, -3.284, 35.348]], "species": ["Sc", "Sc", "Sc", "Si", "Si", "Si", "Sc", "Sc", "Si", "Si", "Si", "Sc", "Sc", "Sc", "Si", "Si", "Si", "Si", "Si", "Si", "Si", "C", "C", "C", "C", "C", "C", "C", "Si", "Si", "Si", "Si", "Si", "Si", "Si", "C", "C", "C", "C", "C", "C", "C", "Si", "Si", "Si", "Si", "Si", "Si", "Si", "C", "C", "C", "C", "C", "C", "C", "Si", "Si", "Si", "Si", "Si", "Si", "Si", "C", "C", "C", "C", "C", "C", "C", "Si", "Si", "Si", "Si", "Si", "Si", "Si", "C", "C", "C", "C", "C", "C", "C", "Si", "Si", "Si", "Si", "Si", "Si", "Si", "C", "C", "C", "C", "C", "C", "C", "Si", "Si", "Si", "Si", "Si", "Si", "Si", "C", "C", "C", "C", "C", "C", "C", "Si", "Si", "Si", "Si", "Si", "Si", "Si", "C", "C", "C", "C", "C", "C", "C", "Si", "Si", "Si", "Si", "Si", "Si", "Si", "C", "C", "C", "C", "C", "C", "C", "Sc", "Sc", "Sc", "Si", "Sc", "Si", "Si", "Sc", "Sc", "Si", "Sc", "Si", "Sc", "Sc", "Si", "Sc", "Si", "Si", "Sc", "Sc", "Sc", "Sc"], "cartesian_positions_angstrom": [[-1.506, 4.014, -15.271], [-0.394, 7.329, -15.271], [1.93, 4.691, -15.282], [-3.003, 6.375, -15.277], [-3.746, 2.111, -15.248], [0.618, 2.217, -15.268], [-1.531, 0.901, -13.771], [-4.611, 4.45, -13.374], [-2.31, 3.23, -12.658], [-6.819, 3.069, -12.646], [2.997, 4.388, -12.654], [0.338, 3.428, -12.602], [-1.816, 6.006, -12.602], [1.493, 6.573, -12.597], [0.002, 5.332, -10.474], [-1.589, 2.687, -10.41], [-7.646, 2.704, -10.403], [3.088, 5.276, -10.406], [-3.151, 5.29, -10.358], [1.613, 2.621, -10.354], [-4.609, 2.754, -10.355], [0.02, 3.54, -9.86], [1.544, 6.242, -9.86], [-1.56, 6.211, -9.861], [-1.537, 0.892, -9.821], [-3.077, 3.56, -9.668], [-6.145, 3.556, -9.665], [3.075, 3.55, -9.666], [1.538, 6.229, -7.912], [0.009, 3.55, -7.911], [-1.547, 6.214, -7.911], [-1.538, 0.892, -7.897], [-6.152, 3.556, -7.816], [-3.077, 3.554, -7.818], [3.077, 3.555, -7.817], [-1.523, 4.446, -7.271], [1.526, 4.455, -7.27], [-0.005, 7.091, -7.271], [4.627, 4.449, -7.258], [-3.078, 1.764, -7.257], [-0.013, 1.788, -7.257], [-4.614, 4.443, -7.207], [-0.005, 1.783, -5.353], [1.532, 4.446, -5.359], [-4.612, 4.441, -5.329], [4.623, 4.444, -5.353], [-3.076, 1.769, -5.353], [-1.529, 4.444, -5.36], [-0.001, 7.096, -5.359], [-6.157, 3.548, -4.726], [3.076, 3.56, -4.726], [-3.068, 3.55, -4.726], [-1.536, 6.215, -4.724], [-1.537, 0.889, -4.724], [0.001, 3.555, -4.724], [1.536, 6.216, -4.724], [-6.152, 3.552, -2.832], [3.076, 3.552, -2.832], [-3.076, 3.552, -2.832], [-1.538, 6.215, -2.832], [-1.538, 0.888, -2.832], [0.0, 3.552, -2.832], [1.538, 6.215, -2.832], [-4.614, 2.664, -2.209], [-3.076, 5.327, -2.209], [-1.538, 2.664, -2.209], [0.0, 5.327, -2.209], [0.0, 0.0, -2.209], [1.538, 2.664, -2.209], [3.076, 5.327, -2.209], [-4.614, 2.664, -0.315], [-3.076, 5.327, -0.315], [-1.538, 2.664, -0.315], [0.0, 5.327, -0.315], [0.0, 0.0, -0.315], [1.538, 2.664, -0.315], [3.076, 5.327, -0.315], [-6.152, 3.552, 0.315], [3.076, 3.552, 0.315], [-3.076, 3.552, 0.315], [-1.538, 6.215, 0.315], [-1.538, 0.888, 0.315], [0.0, 3.552, 0.315], [1.538, 6.215, 0.315], [-6.152, 3.552, 2.203], [3.076, 3.552, 2.203], [-3.076, 3.552, 2.203], [-1.538, 6.215, 2.203], [-1.538, 0.888, 2.203], [0.0, 3.552, 2.203], [1.538, 6.215, 2.203], [0.0, 1.776, 2.826], [1.538, 4.44, 2.826], [-4.614, 4.44, 2.826], [4.614, 4.44, 2.826], [-3.076, 1.776, 2.826], [-1.538, 4.44, 2.826], [0.0, 7.103, 2.826], [0.0, 1.772, 4.72], [1.538, 4.442, 4.72], [-4.617, 4.44, 4.722], [4.614, 4.437, 4.721], [-3.077, 1.776, 4.719], [-1.538, 4.438, 4.72], [0.002, 7.103, 4.722], [-6.153, 3.55, 5.362], [3.073, 3.553, 5.357], [-3.079, 3.553, 5.35], [-1.535, 6.214, 5.356], [-1.54, 0.884, 5.35], [0.002, 3.549, 5.349], [1.54, 6.216, 5.359], [0.002, 3.546, 7.23], [-3.084, 3.55, 7.232], [-1.544, 0.88, 7.232], [3.072, 3.558, 7.241], [-1.531, 6.209, 7.241], [1.545, 6.219, 7.247], [-6.155, 3.544, 7.25], [-1.54, 2.659, 7.83], [-3.076, 5.329, 7.848], [0.016, 5.318, 7.859], [6.141, 5.321, 7.865], [1.533, 2.657, 7.87], [-4.618, 2.665, 7.88], [3.076, 5.331, 7.887], [-1.585, 2.641, 9.71], [-3.086, 5.343, 9.73], [1.546, 2.654, 9.757], [0.063, 5.277, 9.753], [6.094, 5.286, 9.756], [-4.58, 2.704, 9.788], [3.071, 5.348, 9.8], [-3.06, 3.576, 10.382], [3.067, 3.55, 10.374], [-1.493, 6.166, 10.384], [-0.038, 3.518, 10.418], [-6.186, 3.52, 10.433], [-1.554, 0.913, 10.456], [1.562, 6.249, 10.472], [0.089, 1.855, 11.903], [0.035, 7.085, 11.922], [-1.775, 4.457, 11.945], [3.093, 3.496, 12.312], [-2.924, 0.99, 12.551], [-2.462, 6.892, 13.035], [-1.348, 2.946, 14.182], [1.3, 4.08, 14.44], [-4.22, 4.197, 14.406], [0.866, 6.99, 14.464], [0.173, 0.73, 14.714], [3.992, 4.352, 15.009], [-3.021, 1.38, 15.831], [-1.401, 5.524, 15.453], [-3.09, 3.734, 17.238], [-5.7, 2.721, 17.237], [0.969, 5.19, 17.204], [5.261, 5.265, 17.13], [3.026, 3.34, 17.328], [-0.326, 2.736, 17.253], [-3.044, 1.158, 18.759], [-1.494, 5.638, 18.582]]}, "structure_relaxed_in_r2scan": {"lattice_angstrom": [[6.152, 5.327, 0.0], [-7.689, 2.664, 0.0], [1.556, -3.274, 35.334]], "species": ["Sc", "Sc", "Sc", "Si", "Si", "Si", "Sc", "Sc", "Si", "Si", "Si", "Sc", "Sc", "Sc", "Si", "Si", "Si", "Si", "Si", "Si", "Si", "C", "C", "C", "C", "C", "C", "C", "Si", "Si", "Si", "Si", "Si", "Si", "Si", "C", "C", "C", "C", "C", "C", "C", "Si", "Si", "Si", "Si", "Si", "Si", "Si", "C", "C", "C", "C", "C", "C", "C", "Si", "Si", "Si", "Si", "Si", "Si", "Si", "C", "C", "C", "C", "C", "C", "C", "Si", "Si", "Si", "Si", "Si", "Si", "Si", "C", "C", "C", "C", "C", "C", "C", "Si", "Si", "Si", "Si", "Si", "Si", "Si", "C", "C", "C", "C", "C", "C", "C", "Si", "Si", "Si", "Si", "Si", "Si", "Si", "C", "C", "C", "C", "C", "C", "C", "Si", "Si", "Si", "Si", "Si", "Si", "Si", "C", "C", "C", "C", "C", "C", "C", "Si", "Si", "Si", "Si", "Si", "Si", "Si", "C", "C", "C", "C", "C", "C", "C", "Sc", "Sc", "Sc", "Si", "Sc", "Si", "Si", "Sc", "Sc", "Si", "Sc", "Si", "Sc", "Sc", "Si", "Sc", "Si", "Si", "Sc", "Sc", "Sc", "Sc"], "cartesian_positions_angstrom": [[-1.514, 4.008, -15.229], [-0.4, 7.316, -15.249], [1.914, 4.682, -15.252], [-3.009, 6.379, -15.316], [-3.756, 2.091, -15.264], [0.589, 2.212, -15.28], [-1.543, 0.881, -13.827], [-4.598, 4.439, -13.097], [-2.277, 3.172, -12.665], [-6.87, 3.058, -12.663], [2.993, 4.423, -12.659], [0.337, 3.413, -12.59], [-1.832, 5.995, -12.582], [1.482, 6.572, -12.589], [0.0, 5.328, -10.481], [-1.597, 2.691, -10.391], [-7.637, 2.703, -10.393], [3.082, 5.264, -10.393], [-3.191, 5.266, -10.396], [1.645, 2.597, -10.393], [-4.607, 2.792, -10.396], [0.027, 3.528, -9.864], [1.546, 6.252, -9.864], [-1.574, 6.205, -9.866], [-1.538, 0.889, -9.82], [-3.074, 3.558, -9.65], [-6.146, 3.549, -9.651], [3.07, 3.55, -9.651], [1.537, 6.231, -7.918], [0.014, 3.546, -7.918], [-1.551, 6.208, -7.919], [-1.538, 0.888, -7.893], [-6.15, 3.554, -7.816], [-3.078, 3.552, -7.815], [3.078, 3.55, -7.816], [-1.521, 4.442, -7.267], [1.529, 4.454, -7.266], [-0.007, 7.088, -7.266], [4.627, 4.445, -7.25], [-3.078, 1.763, -7.25], [-0.01, 1.785, -7.25], [-4.614, 4.44, -7.195], [-0.007, 1.783, -5.354], [1.531, 4.447, -5.36], [-4.614, 4.44, -5.328], [4.623, 4.443, -5.354], [-3.078, 1.767, -5.354], [-1.528, 4.443, -5.36], [-0.002, 7.094, -5.36], [-6.158, 3.548, -4.722], [3.076, 3.559, -4.722], [-3.069, 3.549, -4.722], [-1.537, 6.213, -4.721], [-1.538, 0.888, -4.72], [0.002, 3.554, -4.721], [1.535, 6.216, -4.721], [-6.152, 3.552, -2.832], [3.076, 3.552, -2.832], [-3.076, 3.552, -2.832], [-1.538, 6.215, -2.832], [-1.538, 0.888, -2.832], [0.0, 3.552, -2.832], [1.538, 6.215, -2.832], [-4.614, 2.664, -2.209], [-3.076, 5.327, -2.209], [-1.538, 2.664, -2.209], [0.0, 5.327, -2.209], [0.0, 0.0, -2.209], [1.538, 2.664, -2.209], [3.076, 5.327, -2.209], [-4.614, 2.664, -0.315], [-3.076, 5.327, -0.315], [-1.538, 2.664, -0.315], [0.0, 5.327, -0.315], [0.0, 0.0, -0.315], [1.538, 2.664, -0.315], [3.076, 5.327, -0.315], [-6.152, 3.552, 0.315], [3.076, 3.552, 0.315], [-3.076, 3.552, 0.315], [-1.538, 6.215, 0.315], [-1.538, 0.888, 0.315], [0.0, 3.552, 0.315], [1.538, 6.215, 0.315], [-6.152, 3.552, 2.203], [3.076, 3.552, 2.203], [-3.076, 3.552, 2.203], [-1.538, 6.215, 2.203], [-1.538, 0.888, 2.203], [0.0, 3.552, 2.203], [1.538, 6.215, 2.203], [0.0, 1.776, 2.826], [1.538, 4.44, 2.826], [-4.614, 4.44, 2.826], [4.614, 4.44, 2.826], [-3.076, 1.776, 2.826], [-1.538, 4.44, 2.826], [0.0, 7.103, 2.826], [0.0, 1.775, 4.719], [1.538, 4.442, 4.719], [-4.616, 4.44, 4.72], [4.615, 4.438, 4.719], [-3.076, 1.776, 4.717], [-1.537, 4.439, 4.719], [0.002, 7.104, 4.721], [-6.153, 3.552, 5.359], [3.074, 3.554, 5.355], [-3.078, 3.552, 5.349], [-1.534, 6.214, 5.354], [-1.539, 0.885, 5.349], [0.003, 3.552, 5.35], [1.541, 6.217, 5.356], [0.004, 3.549, 7.233], [-3.081, 3.551, 7.234], [-1.544, 0.885, 7.232], [3.075, 3.56, 7.241], [-1.53, 6.212, 7.241], [1.546, 6.221, 7.247], [-6.152, 3.548, 7.249], [-1.537, 2.663, 7.833], [-3.072, 5.332, 7.847], [0.017, 5.322, 7.862], [6.143, 5.325, 7.862], [1.536, 2.661, 7.872], [-4.617, 2.667, 7.878], [3.077, 5.332, 7.884], [-1.581, 2.649, 9.718], [-3.097, 5.336, 9.729], [1.548, 2.665, 9.763], [0.055, 5.287, 9.757], [6.1, 5.299, 9.751], [-4.581, 2.699, 9.787], [3.071, 5.347, 9.798], [-3.064, 3.572, 10.38], [3.07, 3.55, 10.384], [-1.498, 6.178, 10.38], [-0.037, 3.532, 10.426], [-6.185, 3.53, 10.43], [-1.55, 0.916, 10.444], [1.56, 6.245, 10.47], [0.091, 1.847, 11.903], [0.044, 7.098, 11.92], [-1.792, 4.479, 11.94], [3.14, 3.471, 12.338], [-2.903, 0.961, 12.563], [-2.434, 6.931, 13.024], [-1.34, 2.957, 14.147], [1.304, 4.053, 14.451], [-4.297, 4.18, 14.386], [0.845, 6.945, 14.468], [0.187, 0.732, 14.699], [4.001, 4.38, 15.013], [-3.025, 1.41, 15.832], [-1.433, 5.493, 15.462], [-3.086, 3.724, 17.268], [-5.704, 2.697, 17.246], [0.97, 5.206, 17.146], [5.229, 5.257, 17.096], [3.0, 3.321, 17.314], [-0.341, 2.746, 17.24], [-3.064, 1.151, 18.762], [-1.494, 5.646, 18.566]]}}], "run_times": ["structure search with the learned potential PET-MAD (162 atoms): 851 s on 16 vCPUs (AMD EPYC).", "r²SCAN relaxation in our DFT code (162 atoms): 105 s on 16 vCPUs (AMD EPYC).", "r²SCAN single point in our DFT code (162 atoms): 473 s on 16 vCPUs (AMD EPYC)."]}